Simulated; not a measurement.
{"formula": "TiNbMoGa", "space_group": "P4mm", "property": "Bader charges", "method": {"name": "r²SCAN, with Bader's analysis of the density", "program": "our DFT code", "known_error": "In our tests on over 100 crystals, our DFT code's and VASP's mean charges of an element differed by 0.01 e in the median, and by about 0.3 e at most, in perchlorates, where our DFT code's match a calculation with all the electrons."}, "notes": ["A Bader charge is not an oxidation state: in a salt it's usually smaller, and in an alloy it also counts how the atoms share the space.", "Our own script averages the atoms' charges, and gives any maximum of the density on a bond between two like atoms of a non-metal or metalloid to those atoms.", "Electrons between the atoms, as in an electride, count as an atom's unless the density has a maximum there."], "values": {"mean_charges_e": {"Ti": 1.17, "Nb": 0.56, "Mo": -0.8, "Ga": -0.93}, "mean_basin_volumes_Å3": {"Ti": 10.8, "Nb": 15.8, "Mo": 19.4, "Ga": 18.5}}, "structure": {"cell": {"a": 3.276, "c": 6.015}, "sites": [["Ti", "1a", 0, 0, 0], ["Nb", "1a", 0, 0, 0.4883], ["Mo", "1b", 0.5, 0.5, 0.2421], ["Ga", "1b", 0.5, 0.5, 0.7517]], "relaxed_in": "r²SCAN", "starting_structure": "a calculated one from the Alexandria database"}, "ground_state": {"method": "r²SCAN", "program": "our DFT code", "energy_above_hull_meV_per_atom": 27, "magnetic_order": "none"}, "run_times": {"this_property": ["Our DFT code, r²SCAN single point with Bader charges (4 atoms, 3,136 k-points): 29 s on 4 vCPUs (AMD EPYC)."]}}